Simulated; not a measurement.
{"formula": "SmPtAl", "space_group": "Pnma", "property": "phonon-limited electrical resistivity", "method": {"name": "Harmonic phonons and their coupling to the electrons by linear response in r²SCAN, without spin–orbit coupling, and then the Boltzmann equation, whose result our own script scales to the converged plasma energy", "program": "our DFT code", "known_error": "In our tests it gave 0.35 to 1.6 times the measured resistivities of 37 compounds, and typically 0.85 times, but no crystal in those tests has 4f moments."}, "notes": ["The mesh of phonons stands for a supercell 12 Å wide. The electrons' smearing of 0.4 eV, with which the phonons were calculated, can hide a weak charge-density wave. For the sums over the Fermi surface, the phonons and their coupling were interpolated onto a much denser mesh.", "The resistivity that is given without an axis is the inverse of the conductivity's mean over directions, the mean free path is a mean too, and the plasma energy a root mean square.", "The mean free path isn't scaled to the converged plasma energy, and its convergence with the mesh for the Fermi surface wasn't checked. With an eighth of the points on the mesh for the Fermi surface, the resistivity comes out within 1%, and the wire's differs by under 1%. The full mesh's density of states is within 3% of the converged one. The phonons' own mesh wasn't refined. At q = (0, 0, 0.5), q = (0, 0.5, 0.5), q = (0.5, 0, 0.5) and q = (0.5, 0.5, 0.5) in the reciprocal axes of the cell that is given, where a distortion would double the primitive cell, the phonons are merely interpolated, so an instability there could be missed.", "The 4f moments of Sm, which would scatter the carriers too, are left out. Spin–orbit coupling is left out, which may matter with Pt.", "In our tests on 20 superconductors, λ in r²SCAN was typically 1.5 times the value inferred from experiment.", "The remaining notes are on the crystal's structure and ground state.", "Sm is calculated as trivalent, with its 4f electrons held in the core, so their moment and levels are left out. Its PAW file is pslibrary's, regenerated with an added f projector that was set by agreement with VASP.", "The ground state's values with spin–orbit coupling are our DFT code's without it, plus the changes that VASP finds in r²SCAN, since our DFT code can't add it with our PAW files that hold 4f electrons in the core."], "caution": "Some of these results are doubtful; see the notes after them.", "values": {"resistivity_300K_microohm_cm": 53, "resistivity_by_axis_300K_microohm_cm": {"a": 46, "b": 42, "c": 84}, "resistivity_rise_300K_percent_per_K": 0.35, "resistivity_77K_microohm_cm": 10, "resistivity_of_8nm_wire_along_best_of_three_axes_300K_microohm_cm": 59, "current_weighted_mean_free_path_300K_nm": 4.8, "drude_lifetime_300K_fs": 8.3, "electronic_thermal_conductivity_by_wiedemann_franz_300K_W_per_m_K": 14, "plasma_energy_eV": 3.3, "plasma_energy_by_axis_eV": {"a": 3.5, "b": 3.7, "c": 2.7}, "root_mean_square_fermi_speed_1e6_m_per_s": 0.38, "states_of_both_spins_at_fermi_level_per_eV_per_atom": 0.6, "electron_phonon_coupling_lambda": 0.55, "transport_electron_phonon_coupling": 0.54, "phonon_energy_below_which_half_of_the_transport_coupling_lies_meV": 11, "phonon_energy_below_which_half_of_the_resistivity_at_77K_lies_meV": 9.4}, "structure": {"cell": {"a": 7.051, "b": 4.463, "c": 7.755}, "sites": [["Sm", "4c", 0.0306, 0.25, 0.1809], ["Pt", "4c", 0.2793, 0.25, 0.8854], ["Al", "4c", 0.1432, 0.25, 0.5657]], "relaxed_in": "r²SCAN", "starting_structure": "a calculated one from the Materials Project"}, "ground_state": {"method": "r²SCAN", "program": "our DFT code", "energy_above_hull_meV_per_atom": 0, "magnetic_order_without_4f_moments": "none"}, "notes_on_the_results": {"notes": ["The density of states is averaged over much less than 0.1 eV, and a mean over that range differs from it.", "In μΩ cm, the resistivity is 1207 times the transport coupling, λ_tr, over the square of the plasma energy in eV, times 0.97 for how fully 300 K excites the phonons, and times 0.94 for the rest: the current favours the states that scatter least, and the bands change within kT of the Fermi level. The rise with temperature and the value at 77 K are by Ziman's formula, which at 77 K lay 10 to 80% above the full Boltzmann equation in our tests.", "The wire is a square one along b, the best of three directions at right angles, whose walls scatter every electron diffusely. Wires in other directions may differ: in our two tests on cubic metals, they gave up to 7% more in NiAl, and about twice as much in ReO₃."]}, "run_times": {"this_property": ["Our DFT code, r²SCAN single point (12 atoms, 54 k-points): 8 s on 4 vCPUs (AMD EPYC).", "Our DFT code, r²SCAN single point (12 atoms, 400 k-points): 11 s on 16 vCPUs (AMD EPYC).", "Our DFT code, r²SCAN relaxation (12 atoms, 168 k-points, 2 steps): 9 s on 16 vCPUs (AMD EPYC).", "Our DFT code, r²SCAN DFPT electron–phonon coupling with its ground state, Boltzmann resistivity and Eliashberg equations (12 atoms, 216 k-points, 8-point q-mesh, 4,096-point fine k- and q-mesh): 35 min on 60 vCPUs (AMD EPYC).", "Together these used 35 vCPU-hours."]}}